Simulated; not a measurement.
{"formula": "SrEuCl2F2", "space_group": "P4mm", "property": "refractive index and optical absorption", "method": {"name": "r²SCAN by independent particles, moved to HSE06's gap, without excitons, local fields, phonons or spin–orbit coupling", "program": "dft", "known_error": "We have no test on magnets, and in our tests on 54 other crystals with direct gaps over 1.2 eV, it missed the refractive index measured below the gap by 3% on average."}, "notes": ["The onsets share the error of HSE06's gap. In our tests on three rock-salt chalcogenides of divalent europium, HSE06's gap was 1 to 1.5 eV narrower than the measured one, and we have no test on its other compounds.", "The remaining notes are on the crystal's structure and ground state.", "r²SCAN can make the volume of a compound of divalent Eu 5% too small.", "r²SCAN puts europium's filled 4f states too high, so the real gap may be much wider than r²SCAN's.", "r²SCAN can choose the wrong magnetic order, or give one to a crystal that really has none."], "caution": "Some of these results are doubtful; see the notes after them.", "values": {"refractive_index_at_long_wavelengths": 1.7, "electronic_permittivity": 2.9, "refractive_index_at_589_nm": 1.73, "refractive_index_at_589_nm_by_polarisation": {"across c": 1.74, "along c": 1.71}, "birefringence_at_long_wavelengths": 0.027, "birefringence_at_589_nm": 0.032, "abbe_number": 38, "onset_of_direct_absorption_at_1_per_μm_eV": 3.6, "onset_above_band_gap_eV": 0.24, "onset_of_direct_absorption_at_10_per_μm_eV": 4.64, "direct_absorption_at_589_nm_per_μm": 0, "efficiency_of_an_ideal_solar_cell_0.5_μm_thick_by_direct_absorption_percent": 1.0}, "structure": {"cell": {"a": 4.106, "c": 6.98}, "sites": [["Sr", "1a", 0, 0, 0], ["Eu", "1b", 0.5, 0.5, 0.4053], ["Cl", "1a", 0, 0, 0.5536], ["Cl", "1b", 0.5, 0.5, 0.8445], ["F", "2c", 0.5, 0, 0.2008]], "relaxed_in": "r²SCAN", "starting_structure": "a calculated one from the Open Quantum Materials Database"}, "ground_state": {"method": "r²SCAN", "program": "dft", "energy_above_hull_meV_per_atom": 0, "magnetic_order": "ferromagnetic", "kind_of_order_is_decided_in_this_method": false}, "notes_on_the_results": {"notes": ["Every transition is moved up by 2.07 eV, which makes the least direct gap 3.42 eV, as in HSE06. The band gap in HSE06 is 3.36 eV, and without phonons nothing is absorbed between the two.", "The transition across r²SCAN's least direct gap, at Γ, is weak: its Kane energy 2|p|²/m is 0.12 eV, as a mean over polarisations (0.18 across c and 0.00 along c). That is summed over the 5 transitions within about 0.03 eV of the lowest. No transition at that point up to 3.0 eV higher has a mean Kane energy of 1 eV.", "Some polarisation reaches 1 per μm at 3.51 eV, and at 4.49 eV all of them do, a spread of 0.98 eV. By axis, it is first reached at 3.51 eV across c and 4.49 eV along c.", "Up to 10 eV, the mean ε₂, smoothed by 0.1 eV, has a peak of 0.87 at 5.1 eV.", "The shift exceeds the gap that it corrects, so the strength of the absorption near the edge is uncertain. Where that absorption is strong, the index is uncertain too, even at long wavelengths. In a magnet one shift for all transitions is crude, and those within an ion's own shell, which colour many such crystals, are missing. r²SCAN misplaces the f levels of Eu, so the transitions from or to them are unreliable.", "The remaining notes are on the crystal's structure and ground state.", "The magnetic order is undecided, since the lowest states are too close to rank with confidence.", "The gap depends on the order: in r²SCAN and on the same k-points, another state, with opposed spins and no net moment, has a gap that is 0.07 eV wider."]}, "run_times": {"this_property": ["HSE06 single point with band energies (6 atoms, 75 k-points, bands at 5 k-points, spin-polarised): 13 s on 16 vCPUs (AMD EPYC).", "r²SCAN single point with independent-particle optics (6 atoms, 392 k-points, 196-point k-mesh for the optics, 72 bands, k·p interpolation between the k-points, spin-polarised): 1.9 min on 4 vCPUs (Intel Xeon).", "r²SCAN single point with independent-particle optics (6 atoms, 392 k-points, 1 k-point for the optics, 27 empty bands, spin-polarised): 73 s on 4 vCPUs (Intel Xeon).", "Together these used 16 vCPU-minutes."]}}